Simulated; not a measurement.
{"formula": "AgZn2InS4", "space_group": "I-42m", "property": "point defect", "of": {"defect": "Zn vacancy"}, "method": {"name": "r²SCAN supercell at one k-point, searched from several starting structures in PBEsol, corrected for its size, and set against HSE06's band edges", "program": "VASP 6.6.1, with our DFT code for the band edges and the permittivity, and pydefect 0.10.1 for the correction"}, "notes": ["Charges from +2 to −2 were calculated, in a supercell of 48 atoms whose images lie 10.5 Å apart. There, at one mean-value k-point, away from Γ, VASP relaxed 27 defect structures with PBEsol, and then, with r²SCAN, the best at each charge that the defect held. A relaxation stops, often at its first step in the second functional, once it is predicted to gain under 4 meV more in the first or 8 meV in the second, and that gain is counted. One that runs out of steps may have up to 50 meV left. The size correction (after Kumagai and Oba) uses a static permittivity of 9.1 to 9.3 by axis.", "The remaining notes are on the crystal's structure and ground state.", "r²SCAN puts Cu's and Ag's filled d levels too high, so such a compound's gap is typically 0.6 to 1.1 eV too narrow, and can close."], "caution": "Some of these results are doubtful; see the notes after them.", "values": {"host_band_gap_eV": 2.18, "stable_charges": [2, 0, -1, -2], "further_charges_may_be_stable": true, "transition_levels": [{"charges": "+2/0", "above_valence_band_eV": 0.24, "below_conduction_band_eV": 1.94}, {"charges": "0/-1", "above_valence_band_eV": 0.4, "below_conduction_band_eV": 1.78}, {"charges": "-1/-2", "above_valence_band_eV": 1.05, "below_conduction_band_eV": 1.13}], "formation_energy_with_fermi_level_at_valence_band_top_eV": {"+2": 1.72, "+1": 2.3, "0": 2.21, "-1": 2.61, "-2": 3.65}, "formation_energy_with_fermi_level_in_mid_gap_eV": 1.48, "growth_for_these_energies": {"favours_the_defect": "most", "chemical_potentials_from_elements_at_0_K_eV": {"Zn": -1.96}, "in_equilibrium_with": ["the phases into which the crystal would decompose, in its place", "elemental S", "solid ZnS from the Materials Project"]}, "opposite_growth": {"chemical_potentials_from_elements_at_0_K_eV": {"Zn": -1.28}, "in_equilibrium_with": ["the phases into which the crystal would decompose, in its place", "elemental Ag", "solid ZnS from the Materials Project", "solid AgInS₂ from the Materials Project", "solid AgIn₅S₈ from the Materials Project"], "adds_to_formation_energy_eV": 0.69}, "unpaired_electrons": {"+2": 0, "0": 0, "-1": 1, "-2": 0}}, "structure": {"cell": {"a": 5.588, "c": 11.236}, "sites": [["Ag", "2a", 0, 0, 0], ["Zn", "4d", 0, 0.5, 0.25], ["In", "2b", 0, 0, 0.5], ["S", "8i", 0.2455, 0.2455, 0.3637]], "relaxed_in": "r²SCAN", "starting_structure": "a calculated one, made by putting other elements into a structure from the Materials Project or the Crystallography Open Database and relaxing it with the learned potential PET-OMat"}, "ground_state": {"method": "r²SCAN", "program": "our DFT code", "energy_above_hull_meV_per_atom": 18, "magnetic_order": "none"}, "notes_on_the_results": {"notes": ["Aligned by the mean electrostatic potential, HSE06's valence-band top lies 0.46 eV below r²SCAN's, and its conduction-band bottom 0.20 eV above r²SCAN's, whose gap is 1.52 eV with the supercell's settings. Unless it is said below, a deep level stays put while those edges move, so its depth changes by that edge's shift.", "The level (+2/0) takes more than one electron at once (negative U), and there the charge +1 lies 0.33 eV higher.", "At a charge of −2, its 4 nearest S (at first 2.35 Å away) move about 0.05 Å inwards. At a charge of −1, with one unpaired electron and 65% of the atoms' spin on five S and three Ag, its 4 nearest S (at first 2.35 Å away) move by under 0.05 Å on average. At a charge of 0, one S atom nearby moves 1.0 Å towards the site, and then has 1 S at 2.09 Å, 1 In at 2.50 Å and 1 Ag at 2.53 Å, while one other S atom moves 0.9 Å towards the site. At a charge of +2, one S atom nearby moves 2.2 Å, into the empty site, and then has 2 S at 2.10 Å.", "These energies put the crystal 18 meV per atom above its competing phases of other formulas, which is within the functional's error, so it is taken as level with them, which narrows the chemical potentials' range or fixes them.", "The following capture's numbers are only for information, and aren't settled, since its level may in truth be shallow. At a charge of −1 the defect can capture an electron from the conduction-band bottom, which frees 1.13 eV. The atoms then move, by 1.2 amu^½ Å in mass-weighted distance, and give 0.13 eV to phonons, so the emission peaks at 1.00 eV. Of that relaxation, 0.09 eV is the correction for the cell's size, mostly for the ions' polarisation beyond it. The motion and its forces are only those within the cell. They relax too little within the cell for the phonons' energy to be told from noise, but by a classical estimate the band is 0.20 eV wide at half its height at 300 K. As it came, that energy is 27 meV, for a Huang–Rhys factor of 4.9, which is only for information. The two states' parabolas cross 1.9 eV up, which is the classical barrier to capture without light. Any error in HSE06's gap passes into these energies.", "At a charge of +2 at least one starting structure didn't settle, or rearranged the whole cell, and is left out. At a charge of 0 or above, the vacancy's holes can bond the anions around it in many ways. So further starting structures brought those anions together, or moved one towards the empty site. The most promising new structures, if any, were also relaxed in r²SCAN, and count where it finds them clearly lower. A still lower one isn't ruled out. That near the valence-band top, and at so high a charge, (+2/0) may not lie in the gap at all, given the error of the correction for the cell's size.", "With the Fermi level at the valence-band top, In on Zn's site and a distant vacancy of In together cost 1.1 eV less, so there this vacancy may turn into such a pair.", "With the Fermi level less than 0.35 eV below the conduction-band bottom its energy is below zero, so it would form until it had pushed the Fermi level back.", "The level (+2/0) lies inside r²SCAN's own valence band, and would leave the gap if it moved with that edge to HSE06's. The depth of the level (−1/−2) is nearly all the valence-band top's move to HSE06's and the size correction, so it may in truth be shallow. Only the nearest neighbours are listed, so longer bonds may be left out."], "on_the_method": {"known_error": "This sort of defect wasn't checked systematically, but donors' levels deeper than 0.1 eV were 0.4 eV from measured ones on average, and anion vacancies' 0.6 eV; formation energies were 0.5 eV off for Schottky and Frenkel pairs, nearly all in halides, and a like calculation of neutral oxygen vacancies was 0.8 eV off."}}, "run_times": {"this_property": ["Our DFT code, r²SCAN single point (8 atoms, 75 k-points): 9 s on 4 vCPUs (AMD EPYC).", "Our DFT code, HSE06 single point (8 atoms, 75 k-points): 25 s on 16 vCPUs (AMD EPYC).", "Our DFT code, r²SCAN single point with band energies (8 atoms, 147 k-points, bands at 4 k-points): 10 s on 4 vCPUs (AMD EPYC).", "Our DFT code, r²SCAN DFPT Γ-point phonons, permittivity and Born charges with their ground state (8 atoms, 5×5×5 k-mesh, 7×7×7 k-mesh for the density and further k-points of its own for the field's response): 28 s on 16 vCPUs (AMD EPYC).", "pydefect, finite-size charge corrections, 36 runs: 2 to 3 s each on 4 vCPUs, summing to 80 s.", "Its runs, timed or not, include those on the perfect crystal, and any on an element, but not those behind its hull of competing phases."]}}